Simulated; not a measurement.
{"formula": "Ba8Al10O5(BO3)12", "space_group": "P-1", "property": "point defect", "of": {"defect": "N on O's site", "site": ["O", "2i", 0.2041, 0.8472, 0.3304]}, "method": {"name": "DD-RSH-CAM supercell at one k-point, with the atoms held where r²SCAN left them after a search in PBEsol, and corrected for its size", "program": "VASP 6.6.1, with our DFT code for the band gap and the permittivities, and pydefect 0.10.1 for the correction", "known_error": "Four deep acceptors' levels were 0.4 to 1.2 eV deeper than measured."}, "notes": ["Only the nearest neighbours are listed, so longer bonds may be left out.", "In our tests on nine oxides of Zn, Cd or main-group metals, DD-RSH-CAM's gap was always wider than the measured one, by 0.7 eV on average. So this gap may be too wide, and levels may lie nearer one edge or both than is given.", "The remaining notes are on the crystal's structure and ground state.", "The gap in r²SCAN is typically 20 to 30% too narrow, by our tests."], "caution": "Some of these results are doubtful; see the notes after them.", "values": {"host_band_gap_eV": 8.64, "stable_charges": [0, -1], "transition_levels": [{"charges": "0/-1", "above_valence_band_eV": 4.63, "below_conduction_band_eV": 4.01}]}, "structure": {"cell": {"a": 9.255, "b": 9.823, "c": 11.109, "alpha": 76.17, "beta": 73.37, "gamma": 78.04}, "sites": [["Ba", "2i", 0.2764, 0.448, 0.8558], ["Ba", "2i", 0.2891, 0.5565, 0.443], ["Ba", "2i", 0.2897, 0.072, 0.4465], ["Ba", "2i", 0.3041, 0.9251, 0.8476], ["Al", "2i", 0.0481, 0.1605, 0.0073], ["Al", "2i", 0.0797, 0.292, 0.7068], ["Al", "2i", 0.0839, 0.7888, 0.7035], ["Al", "2i", 0.3696, 0.863, 0.2045], ["Al", "2i", 0.3973, 0.3659, 0.1866], ["B", "2i", 0.0605, 0.9243, 0.3369], ["B", "2i", 0.0685, 0.426, 0.3344], ["B", "2i", 0.3195, 0.151, 0.0915], ["B", "2i", 0.3823, 0.6585, 0.0601], ["B", "2i", 0.401, 0.2154, 0.6562], ["B", "2i", 0.4035, 0.7153, 0.645], ["O", "1a", 0, 0, 0], ["O", "2i", 0.0344, 0.562, 0.3595], ["O", "2i", 0.0372, 0.0622, 0.3529], ["O", "2i", 0.053, 0.6355, 0.6663], ["O", "2i", 0.0594, 0.1353, 0.6659], ["O", "2i", 0.0593, 0.2857, 0.8665], ["O", "2i", 0.0746, 0.7686, 0.8643], ["O", "2i", 0.2041, 0.8472, 0.3304], ["O", "2i", 0.214, 0.3568, 0.3209], ["O", "2i", 0.2408, 0.1173, 0.0185], ["O", "2i", 0.2741, 0.3138, 0.6346], ["O", "2i", 0.2756, 0.8153, 0.6274], ["O", "2i", 0.3243, 0.2898, 0.0887], ["O", "2i", 0.3624, 0.7981, 0.0747], ["O", "2i", 0.3814, 0.554, 0.1672], ["O", "2i", 0.3953, 0.0429, 0.1674], ["O", "2i", 0.4039, 0.6351, 0.939], ["O", "2i", 0.4217, 0.5838, 0.6215], ["O", "2i", 0.4371, 0.0916, 0.6162], ["O", "2i", 0.4831, 0.2482, 0.7308], ["O", "2i", 0.4957, 0.2475, 0.3013]], "relaxed_in": "r²SCAN", "starting_structure": "a calculated one from the Materials Project"}, "ground_state": {"method": "r²SCAN", "program": "our DFT code", "energy_above_hull_meV_per_atom": 0, "magnetic_order": "none"}, "notes_on_the_results": {"notes": ["Charges from +1 to −1 were calculated, in a supercell of 71 atoms whose images lie 9.3 Å apart. There, at one mean-value k-point, away from Γ, VASP relaxed ten defect structures with PBEsol, and then, with r²SCAN, the best at each charge that the defect held. A relaxation stops, often at its first step in the second functional, once it is predicted to gain under 4 meV more in the first or 8 meV in the second, and that gain is counted. One that runs out of steps may have up to 50 meV left. The size correction (after Kumagai and Oba) uses a static permittivity of 7.8 to 8.7 by axis. Of three sites it is on the one that is lowest at a charge of −1, by 0.33 and 0.83 eV in PBEsol. Its other charges were started only there, and on another site its levels may differ. Of the 21 sites that O has, only three were calculated.", "VASP then ran DD-RSH-CAM on three of the defect's structures and on the perfect cell, with the atoms held. Those are the states that were stable in r²SCAN or might become so, and the hybrid hasn't tested any other charge. The valence-band top is the perfect cell's highest level, moved by r²SCAN's step from its k-point to the true top, and the gap of 8.6 eV is DD-RSH-CAM's by our DFT code. DD-RSH-CAM's share of exact exchange falls from 100% at short range to 36% at long range, which is the inverse of the crystal's electronic permittivity, and is half way between at 0.3 Å.", "As the Fermi level rises through the gap, the defect's charge goes from 0 to −1. (0/−1) lies 4.63 eV above the valence-band top and 4.01 eV below the conduction-band bottom. No positive state was found to be stable in the gap (though the crossing (+1/0) lies only 0.21 eV inside the valence band).", "Counting from the valence-band top, the study from r²SCAN's energies, in HSE06's gap of 6.2 eV, has (+1/0) at 0.01 eV; (0/−1) at 2.72 eV. That puts (+1/0) 6.24 eV and (0/−1) 3.53 eV below HSE06's conduction-band bottom. Not all of that study's levels are settled.", "At a charge of −1, it has 1 B at 1.39 Å and 1 Al at 1.77 Å, where O had 1 B at 1.38 Å and 1 Al at 1.76 Å. At a charge of 0, with one unpaired electron and 82% of the atoms' spin on one N, it has 1 B at 1.42 Å and 1 Al at 1.86 Å, where O had 1 B at 1.38 Å and 1 Al at 1.76 Å.", "At a charge of +1, DD-RSH-CAM leaves a force of 3.9 eV/Å, net of any in the perfect cell, on an atom of a localised state that misses being stable by 0.21 eV, so that state might gain up to some tenths of an eV by relaxing."]}, "run_times": {"this_property": ["Our DFT code, r²SCAN DFPT permittivity and Born charges with their ground state (71 atoms, 12 k-points, further k-points of its own for the field's response): 94 s on 16 vCPUs (Intel Xeon).", "Our DFT code, RPA@r²SCAN dielectric matrix at one q-point with its ground state (71 atoms, 1 k-point, 3,876 empty bands, 100 eV screening cutoff): 5.8 min on 16 vCPUs (Intel Xeon).", "Our DFT code, DD-RSH-CAM single point (71 atoms, 6 k-points): 5.0 min on 32 vCPUs (AMD EPYC).", "Our DFT code, DD-RSH-CAM's screened stand-in single point with band energies (71 atoms, 6 k-points, bands at 3 k-points): 11 min on 32 vCPUs (Intel Xeon).", "Our DFT code, r²SCAN single point (71 atoms, 12 k-points): 17 s on 16 vCPUs (AMD EPYC).", "Our DFT code, HSE06 single point with band energies (71 atoms, 6 k-points, bands at 3 k-points): 6.1 min on 32 vCPUs (AMD EPYC).", "Our DFT code, r²SCAN single point with band energies (71 atoms, 36 k-points, bands at 4 k-points): 32 s on 16 vCPUs (AMD EPYC).", "Our DFT code, r²SCAN DFPT Γ-point phonons, permittivity and Born charges with their ground state (71 atoms, 12 k-points, further k-points of its own for the field's response): 5.9 min on 16 vCPUs (AMD EPYC).", "pydefect, finite-size charge corrections, 12 runs: 2 to 3 s each on 4 vCPUs (AMD EPYC), summing to 28 s.", "Its runs, timed or not, include those on the perfect crystal, and the semilocal search for the defect's structures."]}}